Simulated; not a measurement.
{"formula": "Rb3BAs2", "space_group": "C2/c", "property": "phonon spectrum", "method": {"name": "harmonic phonons by finite displacements in r²SCAN+rVV10", "program": "The DFT code for the forces and phonopy 4.13 for the interpolation, with our own scripts for the force constants and sums", "known_error": "In our tests of r²SCAN on insulators without moments, the highest optical frequency at Γ, without any longitudinal shift, was typically 1.3% from the measured one (91 crystals) and the entropy at 298 K 1.2% (62), with nine in ten within about 6 and 4%, but one soft polar mode was 30% too low."}, "notes": ["The force constants are from frozen waves at 6 distinct wavevectors, on a superlattice that is at least 13 Å across.", "The LO–TO splitting is from Born charges and ε∞ found by perturbation theory with r²SCAN.", "The optical frequencies at Γ are without the shift of the longitudinal modes.", "The sums over the modes are given whether or not the crystal survives to each temperature, and leave out anharmonicity and thermal expansion.", "An instability between the calculated wavevectors could be missed, as could a weak one to a uniform strain.", "The Debye temperature is that of a Debye spectrum with the same mean frequency, and can lie far from the usual one, which rests on the sound waves.", "The dispersion's lines are in the reciprocal axes of the conventional cell, and run from Γ up to the wave that doubles the primitive cell. A point with * is interpolated, which is least sure for the lowest branches, and can make a real mode imaginary. At ζ = 0 the longitudinal modes have their shift for that direction.", "Wavevectors q are in the reciprocal axes of the conventional cell.", "The remaining notes are on the crystal's structure and ground state.", "The gap in r²SCAN+rVV10 is typically 20 to 30% too narrow, by our tests."], "structure": {"cell": {"a": 9.693, "b": 9.356, "c": 9.621, "beta": 111.25}, "sites": [["Rb", "4e", 0, 0.1502, 0.25], ["Rb", "8f", 0.2058, 0.447, 0.9833], ["B", "4e", 0, 0.7833, 0.25], ["As", "8f", 0.126, 0.2201, 0.6421]], "relaxed_in": "r²SCAN+rVV10", "starting_structure": "a calculated one from the Materials Project"}, "values": {"has_imaginary_modes": false, "highest_frequency_cm-1": 1025, "optical_frequencies_at_gamma_cm-1": [45, 47, 49, 51, 54, 56, 56, 62, 62, 65, 66, 67, 70, 70, 76, 82, 85, 85, 85, 93, 95, 99, 99, 105, 107, 296, 296, 337, 340, 349, 353, 994, 998], "highest_longitudinal_frequency_at_gamma_cm-1": 1025, "frequencies_at_zone_boundary_cm-1": {"q = (0, 0, 1/2)": [28, 28, 33, 33, 45, 45, 54, 54, 54, 54, 56, 56, 63, 63, 71, 71, 76, 76, 79, 79, 86, 86, 97, 97, 105, 105, 110, 110, 296, 296, 338, 338, 353, 353, 1002, 1002], "q = (1/2, 1/2, 0)": [31, 35, 38, 39, 43, 47, 52, 53, 59, 59, 60, 65, 67, 67, 68, 72, 73, 76, 77, 82, 82, 82, 89, 98, 100, 103, 104, 115, 296, 297, 340, 340, 352, 352, 1002, 1005], "q = (1/2, 1/2, 1/2)": [32, 35, 37, 41, 44, 47, 48, 49, 55, 57, 57, 61, 66, 67, 70, 73, 75, 78, 80, 85, 86, 90, 92, 92, 100, 102, 105, 107, 296, 297, 337, 342, 349, 357, 996, 1016], "q = (1, 0, 0)": [35, 38, 43, 45, 51, 52, 52, 54, 55, 59, 61, 63, 64, 65, 65, 70, 71, 77, 78, 78, 85, 88, 89, 93, 98, 101, 107, 109, 296, 297, 337, 345, 349, 353, 1001, 1012], "q = (1, 0, 1/2)": [37, 37, 43, 43, 51, 51, 52, 52, 58, 58, 62, 62, 67, 67, 73, 73, 74, 74, 82, 82, 86, 86, 89, 89, 98, 98, 105, 105, 297, 297, 341, 341, 352, 352, 1009, 1009]}, "dispersion_cm-1": {"(ζ, 0, 0)": {"ζ = 0": [0, 0, 0, 45, 47, 49, 52, 54, 56, 58, 62, 62, 65, 66, 70, 70, 71, 76, 82, 85, 85, 88, 93, 98, 99, 105, 107, 114, 296, 296, 337, 340, 349, 356, 998, 1009], "ζ = 1/2*": [27, 34, 41, 41, 47, 49, 51, 52, 55, 58, 61, 64, 65, 68, 69, 73, 75, 75, 79, 80, 86, 87, 91, 91, 98, 103, 109, 110, 297, 297, 339, 341, 351, 352, 1006, 1006], "ζ = 1": [35, 38, 43, 45, 51, 52, 52, 54, 55, 59, 61, 63, 64, 65, 65, 70, 71, 77, 78, 78, 85, 88, 89, 93, 98, 101, 107, 109, 296, 297, 337, 345, 349, 353, 1001, 1012]}, "(0, ζ, 0)": {"ζ = 0": [0, 0, 0, 45, 47, 49, 51, 54, 56, 56, 62, 62, 66, 67, 67, 70, 70, 77, 82, 85, 85, 91, 93, 95, 99, 99, 107, 124, 296, 296, 337, 347, 349, 353, 994, 998], "ζ = 1/2*": [22, 29, 44, 46, 47, 50, 50, 52, 53, 56, 59, 62, 63, 64, 65, 68, 72, 77, 80, 81, 83, 88, 92, 93, 98, 105, 107, 118, 296, 297, 337, 346, 350, 354, 998, 1003], "ζ = 1": [35, 38, 43, 45, 51, 52, 52, 54, 55, 59, 61, 63, 64, 65, 65, 70, 71, 77, 78, 78, 85, 88, 89, 93, 98, 101, 107, 109, 296, 297, 337, 345, 349, 353, 1001, 1012]}, "(0, 0, ζ)": {"ζ = 0": [0, 0, 0, 45, 47, 49, 51, 54, 56, 57, 62, 62, 65, 66, 67, 70, 70, 76, 82, 85, 85, 85, 93, 99, 99, 105, 107, 119, 296, 296, 337, 340, 349, 357, 998, 1006], "ζ = 1/4*": [16, 16, 28, 41, 43, 47, 51, 53, 55, 56, 56, 62, 66, 68, 69, 71, 74, 75, 79, 81, 84, 87, 96, 97, 102, 106, 107, 116, 296, 296, 337, 340, 350, 356, 999, 1005], "ζ = 1/2": [28, 28, 33, 33, 45, 45, 54, 54, 54, 54, 56, 56, 63, 63, 71, 71, 76, 76, 79, 79, 86, 86, 97, 97, 105, 105, 110, 110, 296, 296, 338, 338, 353, 353, 1002, 1002]}}, "density_of_states": {"bin_width_cm-1": 100, "percent_of_modes": [69, 9, 6, 11, 0, 0, 0, 0, 0, 2, 4]}, "mean_frequency_cm-1": 164, "mean_frequency_by_element_cm-1": {"Rb": 68, "B": 537, "As": 122}, "debye_temperature_of_the_mean_frequency_K": 315, "widest_gap_cm-1": 634, "branch_groups": [{"branches": 28, "range_cm-1": [0, 124], "kinetic_energy_percent": {"Rb": 64, "As": 35}}, {"branches": 2, "range_cm-1": [296, 299], "kinetic_energy_percent": {"As": 98}}, {"branches": 4, "range_cm-1": [337, 359], "kinetic_energy_percent": {"B": 96}}, {"branches": 2, "range_cm-1": [993, 1025], "kinetic_energy_percent": {"B": 93}}], "zero_point_energy_meV_per_atom": 30.6, "vibrational_free_energy_meV_per_atom": {"50 K": 29, "100 K": 20, "200 K": -11, "298 K": -52, "600 K": -220, "1000 K": -502}, "vibrational_entropy_J_per_K_mol_atoms": {"50 K": 10.4, "100 K": 21.8, "200 K": 35.9, "298 K": 44.8, "600 K": 61.3, "1000 K": 73.8}, "isochoric_heat_capacity_J_per_K_mol_atoms": {"50 K": 14.0, "100 K": 18.6, "200 K": 21.7, "298 K": 22.8, "600 K": 24.2, "1000 K": 24.6}, "isochoric_specific_heat_at_298_K_J_per_g_K": 0.329, "mean_on_site_force_constant_N_per_m": {"Rb": 27, "B": 249, "As": 141}, "rms_displacement_along_one_axis_at_298_K_Å": {"Rb": 0.174, "B": 0.138, "As": 0.161}, "rms_displacement_along_one_axis_at_0_K_Å": {"Rb": 0.058, "B": 0.068, "As": 0.056}, "rms_displacement_by_axis_at_298_K_Å": {"Rb": {"a": 0.188, "b": 0.168, "c": 0.175}, "B": {"a": 0.138, "b": 0.14, "c": 0.135}, "As": {"a": 0.147, "b": 0.178, "c": 0.144}}}, "ground_state": {"method": "r²SCAN+rVV10", "program": "dft", "energy_above_hull_meV_per_atom": 0, "magnetic_order": "none"}, "notes_on_the_results": {"notes": ["The zone's boundary is listed only where a wave doubles the cell. The softest mode there has 61% of its kinetic energy on Rb and 37% on As."]}, "run_times": {"this_property": ["r²SCAN+rVV10 single point (12 atoms, 72 k-points): 21 s on 4 vCPUs (AMD EPYC).", "r²SCAN+rVV10 single point, 84 runs: from 7 s (12 atoms, 72 k-points) to 31 s (24 atoms, 36 k-points) on 16 vCPUs (AMD EPYC), summing to 30 min.", "r²SCAN DFPT permittivity and Born charges with their ground state (12 atoms, 45 k-points, further k-points of its own for the field's response): 32 s on 16 vCPUs (AMD EPYC).", "phonopy, phonon spectrum and thermal properties from given force constants (12 atoms): 5 s on 4 vCPUs (Intel Xeon).", "phonopy, phonon density of states from given force constants (12 atoms): 2 s on 4 vCPUs (Intel Xeon).", "phonopy, phonon dispersion from given force constants (12 atoms): 2 s on 4 vCPUs (Intel Xeon).", "Together these used 8.1 vCPU-hours."]}}